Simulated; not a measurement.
{"formula": "WCr4Ir", "space_group": "F-43m", "property": "electric field gradients and quadrupole couplings", "method": {"name": "r²SCAN", "program": "dft", "known_error": "In our tests on 74 crystals, none a known magnet or with a U, 83 quadrupole couplings lay typically 10% from the measured ones, but small ones can be far off, and in four salts with nearly degenerate d orbitals Fe's Mössbauer splittings were mostly 1.6 to 3 times too large."}, "notes": ["The gradients are for atoms at rest. Vzz is the tensor's principal value of largest size. A coupling is the size of eQVzz/h, for the isotope's tabulated quadrupole moment Q (Stone, IAEA, INDC(NDS)-0833, 2021).", "Spin–orbit coupling is left out, which can move the gradients at and beside W and Ir. In our tests it moved some heavy elements' by next to nothing, and Bi's in Bi₂Se₃ by over half.", "We haven't compared a gradient at W with measurement, so the known error doesn't cover it.", "The gradients are those of the magnetic state, whose order, uneven filling of the orbitals or slight distortion can give a site a gradient or an asymmetry that the structure's symmetry forbids. Where it makes a site's atoms differ, the largest is given. An NQR line leaves out the hyperfine field of that order, which would split it.", "The remaining notes are on the crystal's structure and ground state.", "r²SCAN puts the magnetic metals Cr, Fe and Co too low in energy beside many of their compounds, so one that has been made can seem unstable, most of all where that element is among its competing phases."], "caution": "Some of these results are doubtful; see the notes after them.", "structure": {"cell": {"a": 6.694}, "sites": [["W", "4a", 0, 0, 0], ["Cr", "16e", 0.6265, 0.6265, 0.6265], ["Ir", "4c", 0.25, 0.25, 0.25]], "relaxed_in": "r²SCAN", "starting_structure": "a calculated one from the Alexandria database"}, "values": {"sites": {"W": {"Vzz_1e21_V_per_m2": -0.29, "asymmetry": 0.0}, "Cr": {"Vzz_1e21_V_per_m2": -2.07, "asymmetry": 0.04, "Vzz_axis": "along ⟨111⟩", "isotope": "53Cr", "quadrupole_coupling_size_MHz": 7.51, "highest_NQR_line_MHz": 3.76}, "Ir": {"Vzz_1e21_V_per_m2": null}}}, "ground_state": {"method": "r²SCAN", "program": "dft", "energy_above_hull_meV_per_atom": 259, "magnetic_order": "antiferromagnetic", "kind_of_order_is_decided_in_this_method": false}, "notes_on_the_results": {"notes": ["In 10²¹ V/m², Vzz comes out as −0.03 (asymmetry 0.00) at Ir. That isn't given as a value, since this run lacks the harder PAW data that we use for that element.", "Among the atoms of Cr, Vzz lies along 4 different directions.", "By Löwdin's projections, Cr's d orbitals hold 5.23 electrons, and dxy + dx²−y² − (dxz + dyz)/2 − dz² is −0.15, with z along the axis of Vzz. These counts move charge from anions to cations, so they compare only between sites with like neighbours, and to about 0.03 electron. A positive imbalance makes Vzz more positive, but uneven p orbitals, which aren't counted, often outweigh it.", "At W, a coarser mesh of k-points may change the gradient by up to a quarter, or by 0.04 × 10²¹ V/m² where it is small.", "The remaining notes are on the crystal's structure and ground state.", "The magnetic order is undecided, since the lowest states are too close to rank with confidence. DFT often gives a metal weak moments that the real one lacks, so this one's may not be real.", "In its magnetic order, a distortion strains the crystal by up to 0.3%, which is averaged out in the structure that is given."]}, "run_times": {"this_property": ["r²SCAN single point with electric field gradients, 2 runs (6 atoms, spin-polarised): 67 s (2,400 k-points) and 3.1 min (17×17×17 k-mesh) on 16 vCPUs.", "r²SCAN single point (6 atoms, 1,152 k-points, spin-polarised): 2.4 min on 4 vCPUs (AMD EPYC).", "Together these used 77 vCPU-minutes."]}}